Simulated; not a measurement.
{"material": "Au(111) on ZrO₂(210) (polar orthorhombic hafnia structure)", "family": "metal films on oxides and halides", "design": {"metal": "Au(111)", "substrate": "o-ZrO2(210)"}, "interface": "Au(111) on ZrO₂(210) (polar orthorhombic hafnia structure)", "metal_structure": "fcc", "model": "A clean film on a clean face, at 0 K. It is strained to a common cell with at least six of its atoms to a layer, and never to a smaller one or a multiple of that, even where the two lattices match, so it usually meets the face at many different sites. The work of adhesion is the work to part them, or twice the metal's surface energy if that is less. The contact angle follows from it by the Young–Dupré equation.", "method": "r²SCAN+rVV10 with PAW at 450 eV, in the DFT code. The learned potential PET-MAD searched for the face's reconstruction and the film's placing, and DFT relaxed the lowest that it found, with the ceramic's lower half held and the film's outer layers rigid. There is no dipole correction. Each material's crystal and surface energy, and an insulator's band edges, were calculated once beforehand, and aren't among this design's timed runs.", "check_against_measurements": {"summary": "The work of adhesion was compared with published wetting, mostly read at second hand (Harding 1970, Ogino 1973, Li 1992, Gladkikh 2015, and others). Nearly all is of liquid drops, whose works were divided by 0.78, the median ratio of the liquids' measured tensions to the calculated surface energies. On 46 pairs, changes were 0.73 J/m² off, against 0.84 for predicting none, but changes of substrate alone were no better than predicting none, and Fe, Co and Ni on silica came out about 1 J/m² too low. So the least change is supported only for a change of metal. A single contact angle, fitted to all pairs, does better, at 0.60. Pairs that reacted in the laboratory were left out, though some are allowed here, such as Ti on MgO. The angle was not scored, and the height and the barrier are unchecked. Three pairs that were found later, on Y₂O₃ and BaTiO₃, were missed by 0.4 to 0.6 J/m², and leave those figures nearly as they are. Only 16 of the listed crystals were compared, so the rest are unchecked, as are films of Sb, Bi and compounds.", "properties": {"work of adhesion": {"bar": "missed, with an error in a change of 0.73 J/m² where at most 0.45 was allowed, and 73% of signs right where 80% were needed", "least_change_taken_as_resolved": "0.8 J/m²"}}, "failed": {"a work of adhesion's change between two substrates": "an error in a change of 0.68 J/m², against a bar of 0.45 and 0.60 for predicting no change"}}, "work_of_adhesion_J_per_m2": 0.9, "work_to_part_J_per_m2": 0.9, "work_to_part_before_sides_relax_J_per_m2": 1.03, "work_to_part_by_PET_MAD_J_per_m2": 0.46, "given_back_as_sides_relax_J_per_m2": {"film": 0.01, "ceramic": 0.12}, "contact_angle_degrees": 105, "metal_surface_energy_J_per_m2": 1.22, "ceramic_surface_energy_mean_of_both_faces_J_per_m2": 1.75, "first_layer_above_highest_ceramic_atom_angstrom": 2.19, "first_layer_to_nearest_ceramic_atom": {"Au–O": {"least_angstrom": 2.24, "mean_angstrom": 3.05, "film_atoms": 8, "film_atoms_near_the_least": 2, "near_means_within_angstrom": 0.35}, "Au–Zr": {"least_angstrom": 3.02, "mean_angstrom": 3.41, "film_atoms": 8, "film_atoms_near_the_least": 5, "near_means_within_angstrom": 0.35}}, "in_the_top_angstrom_of_a_cell_of_the_bare_face": "4 O and 2 Zr", "area_angstrom2": 58.0, "film_principal_strains": [0.0125, -0.0159], "angle_as_laid_between_film_shortest_in_plane_bond_and_face_shortest_repeat_degrees": 29.3, "k_mesh": [5, 2, 1], "electron_barrier_with_HSE06_edges_eV": 2.8, "ceramic_HSE06_gap_on_its_mesh_eV": 5.52, "barrier_range_over_the_middle_atoms_eV": 0.68, "barrier_definition": "The bulk's HSE06 conduction edge, lined up on the electrostatic potential at the slab's middle atoms, less the slab's r²SCAN+rVV10 Fermi level. The range is the span of those atoms' line-ups. That span is between single sites of a thin, relaxed slab, and isn't the mean's error. In 173 test designs the innermost atoms alone moved the mean by at most about 0.25 eV.", "bulk_HSE06_and_r2SCAN_edges_seconds_on_16_CPUs": 137, "crystals": ["ZrO₂ is indexed in Pca21, with a = 5.271 Å, b = 5.061 Å, c = 5.084 Å, as DFT relaxed it. It started from the Materials Project's entry mp-556605, which PET-MAD relaxed first."], "structure_relaxed_by_PET_MAD": {"cell_angstrom": [[0.0, 5.084, 0.0], [-11.413, 0.0, 0.0], [0.0, 0.0, 29.308]], "elements": ["O", "Zr", "Zr", "O", "O", "O", "O", "O", "O", "Zr", "Zr", "O", "O", "Zr", "Zr", "O", "O", "O", "O", "O", "O", "Zr", "Zr", "O", "O", "Zr", "Zr", "O", "O", "O", "O", "O", "O", "Zr", "Zr", "O", "O", "Zr", "Zr", "O", "O", "O", "O", "O", "O", "Zr", "Zr", "O", "Au", "Au", "Au", "Au", "Au", "Au", "Au", "Au", "Au", "Au", "Au", "Au", "Au", "Au", "Au", "Au", "Au", "Au", "Au", "Au", "Au", "Au", "Au", "Au", "Au", "Au", "Au", "Au", "Au", "Au", "Au", "Au"], "positions_angstrom": [[-1.14, 0.905, 5.537], [-11.19, 2.089, 6.309], [-5.427, 0.148, 6.143], [-6.975, 1.186, 5.5], [-3.834, 1.357, 6.306], [-3.708, 3.948, 6.546], [-9.582, 0.937, 6.485], [-9.53, 3.463, 6.622], [-6.193, 3.498, 6.89], [-7.883, 2.297, 6.917], [-2.206, 0.11, 7.046], [-0.918, 3.475, 7.254], [-5.745, 0.954, 7.963], [-4.341, 2.63, 7.973], [-9.827, 4.919, 8.22], [-0.275, 0.998, 8.043], [-8.247, 1.211, 8.626], [-8.144, 3.771, 8.846], [-2.832, 1.285, 8.72], [-2.765, 3.809, 9.026], [-10.61, 3.28, 9.332], [-1.084, 2.549, 9.271], [-6.64, 0.007, 9.559], [-5.507, 3.253, 9.575], [-10.081, 0.74, 10.309], [-8.911, 2.49, 10.367], [-3.01, 0.045, 10.616], [-4.9, 0.766, 10.571], [-1.356, 1.29, 10.897], [-1.255, 3.842, 11.156], [-7.376, 1.213, 11.08], [-7.26, 3.744, 11.297], [-3.794, 3.552, 11.868], [-5.63, 2.435, 11.683], [-11.139, 0.029, 11.943], [-9.787, 3.434, 11.973], [-3.181, 0.924, 12.675], [-1.889, 2.633, 12.782], [-7.587, 4.886, 12.95], [-9.333, 0.913, 13.024], [-5.964, 0.994, 13.255], [-5.886, 3.57, 13.432], [-0.406, 1.356, 13.327], [-0.289, 3.834, 13.588], [-8.48, 3.656, 14.334], [-10.146, 2.585, 13.886], [-4.331, 4.754, 13.747], [-2.936, 3.389, 14.346], [-6.897, 5.984, 16.569], [-5.5, 3.43, 16.585], [-9.792, 6.029, 16.55], [-8.322, 3.462, 16.602], [-12.617, 5.943, 16.579], [-11.2, 3.446, 16.608], [-15.505, 5.925, 16.502], [-14.038, 3.371, 16.595], [-6.952, 2.57, 19.004], [-5.515, 5.105, 19.034], [-9.793, 2.581, 19.028], [-8.372, 5.112, 18.995], [-12.67, 2.568, 19.007], [-11.222, 5.122, 19.035], [-15.506, 2.544, 19.003], [-14.082, 5.089, 18.992], [-6.96, 4.244, 21.441], [-5.533, 1.702, 21.441], [-9.813, 4.244, 21.441], [-8.386, 1.702, 21.441], [-12.666, 4.244, 21.441], [-11.24, 1.702, 21.441], [-15.519, 4.244, 21.441], [-14.093, 1.702, 21.441], [-6.96, 5.939, 23.808], [-5.533, 3.397, 23.808], [-9.813, 5.939, 23.808], [-8.386, 3.397, 23.808], [-12.666, 5.939, 23.808], [-11.24, 3.397, 23.808], [-15.519, 5.939, 23.808], [-14.093, 3.397, 23.808]]}, "structure_relaxed_by_DFT": {"cell_angstrom": [[0.0, 5.084, 0.0], [-11.413, 0.0, 0.0], [0.0, 0.0, 29.308]], "elements": ["O", "Zr", "Zr", "O", "O", "O", "O", "O", "O", "Zr", "Zr", "O", "O", "Zr", "Zr", "O", "O", "O", "O", "O", "O", "Zr", "Zr", "O", "O", "Zr", "Zr", "O", "O", "O", "O", "O", "O", "Zr", "Zr", "O", "O", "Zr", "Zr", "O", "O", "O", "O", "O", "O", "Zr", "Zr", "O", "Au", "Au", "Au", "Au", "Au", "Au", "Au", "Au", "Au", "Au", "Au", "Au", "Au", "Au", "Au", "Au", "Au", "Au", "Au", "Au", "Au", "Au", "Au", "Au", "Au", "Au", "Au", "Au", "Au", "Au", "Au", "Au"], "positions_angstrom": [[-1.14, 0.905, 5.537], [-11.19, 2.089, 6.309], [-5.427, 0.148, 6.143], [-6.975, 1.186, 5.5], [-3.834, 1.357, 6.306], [-3.708, 3.948, 6.546], [-9.582, 0.937, 6.485], [-9.53, 3.463, 6.622], [-6.193, 3.498, 6.89], [-7.883, 2.297, 6.917], [-2.206, 0.11, 7.046], [-0.918, 3.475, 7.254], [-5.745, 0.954, 7.963], [-4.341, 2.63, 7.973], [-9.827, 4.919, 8.22], [-0.275, 0.998, 8.043], [-8.247, 1.211, 8.626], [-8.144, 3.771, 8.846], [-2.832, 1.285, 8.72], [-2.765, 3.809, 9.026], [-10.61, 3.28, 9.332], [-1.084, 2.549, 9.271], [-6.64, 0.007, 9.559], [-5.507, 3.253, 9.575], [-10.082, 0.734, 10.297], [-8.908, 2.484, 10.35], [-3.0, 0.052, 10.61], [-4.9, 0.764, 10.56], [-1.344, 1.291, 10.896], [-1.256, 3.844, 11.154], [-7.374, 1.215, 11.079], [-7.261, 3.746, 11.291], [-3.798, 3.565, 11.86], [-5.629, 2.431, 11.672], [-11.14, 0.03, 11.938], [-9.799, 3.42, 11.948], [-3.19, 0.943, 12.648], [-1.887, 2.63, 12.777], [-7.576, 4.881, 12.946], [-9.338, 0.891, 13.007], [-5.953, 0.986, 13.245], [-5.888, 3.553, 13.431], [-0.41, 1.352, 13.333], [-0.279, 3.842, 13.592], [-8.472, 3.644, 14.301], [-10.135, 2.584, 13.837], [-4.325, 4.738, 13.711], [-2.921, 3.407, 14.326], [-6.932, 6.008, 16.51], [-5.53, 3.463, 16.506], [-9.824, 6.034, 16.508], [-8.364, 3.479, 16.539], [-12.653, 5.956, 16.511], [-11.233, 3.461, 16.551], [-15.536, 5.95, 16.466], [-14.069, 3.388, 16.548], [-6.964, 2.582, 18.889], [-5.533, 5.116, 18.915], [-9.804, 2.592, 18.911], [-8.387, 5.122, 18.887], [-12.688, 2.571, 18.903], [-11.241, 5.129, 18.917], [-15.529, 2.553, 18.889], [-14.098, 5.097, 18.878], [-6.962, 4.253, 21.257], [-5.536, 1.711, 21.257], [-9.816, 4.253, 21.257], [-8.389, 1.711, 21.257], [-12.669, 4.253, 21.257], [-11.242, 1.711, 21.257], [-15.522, 4.253, 21.257], [-14.095, 1.711, 21.257], [-6.962, 5.948, 23.624], [-5.536, 3.406, 23.624], [-9.816, 5.948, 23.624], [-8.389, 3.406, 23.624], [-12.669, 5.948, 23.624], [-11.242, 3.406, 23.624], [-15.522, 5.948, 23.624], [-14.095, 3.406, 23.624]]}, "run_times": ["search of a film's placings with PET-MAD (80 atoms): 74 s on 16 vCPUs (AMD EPYC).", "r²SCAN+rVV10 relaxation of a slab, 5 runs (32 to 80 atoms): 67 to 277 s each on 16 vCPUs (AMD EPYC, Intel Xeon).", "r²SCAN+rVV10 levels of a slab (80 atoms): 47 s on 16 vCPUs (AMD EPYC)."]}